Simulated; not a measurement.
{"formula": "Mg2OS", "space_group": "Pmmn", "property": "band gap under pressure", "method": {"name": "r²SCAN, from cells of slightly less and more volume with the shape and atoms relaxed, at 0 K", "program": "dft", "known_error": "In our tests of r²SCAN on nine mostly stiff crystals without moments, the gap's dE/d ln V was on average 1.0 eV from the measured one and its dE/dP 7 meV per GPa, though a soft crystal's error per GPa can be many times that."}, "notes": ["The remaining notes are on the crystal's structure and ground state.", "The gap in r²SCAN is typically 20 to 30% too narrow, by our tests."], "caution": "Some of these results are doubtful; see the notes after them.", "values": {"gap_slope_with_pressure_meV_per_GPa": -9.9, "gap_slope_with_log_volume_eV": 0.97, "least_direct_gap_slope_with_log_volume_eV": 1.1, "hydrostatic_bulk_modulus_GPa": 98.7}, "structure": {"origin_choice": 2, "cell": {"a": 3.526, "b": 3.994, "c": 7.872}, "sites": [["Mg", "2a", 0.25, 0.25, 0.1596], ["Mg", "2b", 0.25, 0.75, 0.4419], ["O", "2a", 0.25, 0.25, 0.4185], ["S", "2a", 0.25, 0.25, 0.8363]], "relaxed_in": "r²SCAN", "starting_structure": "a calculated one from the Alexandria database"}, "ground_state": {"method": "r²SCAN", "program": "dft", "energy_above_hull_meV_per_atom": 68, "band_gap_eV": 3.94, "magnetic_order": "none"}, "notes_on_the_results": {"notes": ["With 2% less and more volume (steps of 0.02 in ln V), and the shape and atoms relaxed, the pressure changes by +2.06 and −1.89 GPa, which is a bulk modulus of 98.7 GPa. Each 1% of volume changes a by 0.43%, b by 0.21% and c by 0.35%.", "The r²SCAN gap changes by −23 meV when squeezed and by +16 meV when stretched, so dE/d ln V is 0.97 eV and dE/dP is −9.9 meV per GPa.", "The least direct gap changes by −25 meV when squeezed and by +19 meV when stretched, so its dE/d ln V is 1.10 eV and its dE/dP is −11.1 meV per GPa.", "A slope of under 1 eV in the volume is within the method's error, so even its sign is unsure."]}, "run_times": {"this_property": ["r²SCAN relaxation in a fixed cell, 6 runs (8 atoms, 336 k-points): from 5 s (1 step) to 10 s (5 steps) on 16 vCPUs (AMD EPYC), summing to 41 s.", "r²SCAN single point with band energies, 3 runs (8 atoms, 80 k-points, bands at 71 k-points): 6 to 7 s each on 4 vCPUs (AMD EPYC), summing to 20 s.", "Together these used 12 vCPU-minutes."]}}